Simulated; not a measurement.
{"material": "MoTeSe on WSe₂", "family": "stacked monolayers of transition-metal dichalcogenides", "design": {"first": "WSe2", "second": "MoTeSe"}, "what": "The band offsets of one monolayer on another. The barrier for an electron is the second sheet's conduction edge less the first's, and for a hole the first's valence edge less the second's. Where a sheet's two faces are of different elements, the one named last faces the other sheet. A polar sheet's free structure may be given either way up. No sheet's stability was tested. Structures are Cartesian, in Å.", "method": "Each free sheet is relaxed in r²SCAN+rVV10 within its structure type, after a rough relaxation in PBEsol. Its band edges against the vacuum are HSE06's, with r²SCAN's shift by spin–orbit coupling. A slightly strained common cell, relaxed in r²SCAN+rVV10, adds the dipole that joining makes. It stands for a twisted or incommensurate stack, on which the spacing and binding depend. The sheets' mixing of states and screening of each other are left out, as are excitons, and an alloy is one ordered cell. All is in VASP, without spin polarisation.", "check_against_measurements": {"summary": "Five measured barriers for electrons, all between dichalcogenides of Mo, W or Pt, were missed by 0.07 eV on average, and the difference between two that share a sheet by 0.13 eV, against 0.29 for predicting no change. Three are differences of excitons' energies that neglect their binding, so are probably too small (Baranowski 2017, Catanzaro 2023, Zhao 2024), one is converted from a valence offset (Li 2021, with Goryca 2019's gaps), and the only one from tunnelling spectra was missed by 0.26 eV (Zhang 2025). No polar sheet, no sheet of Zr, Hf or Pd, and no gap or binding energy was checked.", "properties": {"barrier for electrons": {"bar": "missed, with only five measured junctions and four independent changes, where it asks for six of each (their error in a change was 0.13 eV, against 0.29 for predicting none)", "least_change_taken_as_resolved": "0.3 eV"}}, "failed": {"barrier for holes": "an error in a change of 1.12 eV, against a bar of 0.35 and 1.07 for predicting no change, mostly through three doubtful measurements among nine"}}, "first": {"name": "WSe2", "formula": "WSe2", "structure_type": "trigonal prisms, like MoS₂", "edges_against_the_facing_vacuum_eV": {"r2SCAN": {"valence": -5.308, "conduction": -3.622}, "HSE06": {"valence": -5.493, "conduction": -3.472}, "HSE06_with_spin_orbit_shift": {"valence": -5.248, "conduction": -3.527}}, "edges_in_this_cell's_zone": ["K", "K"], "gap_eV": 1.72, "least_direct_gap_eV": 1.72, "vacuum_rise_from_far_to_facing_side_eV": -0.0, "before_relaxing": {"symbols": ["Se", "W", "Se"], "cell": [[3.3667, 0.0, 0.0], [-1.68335, 2.915648, 0.0], [0.0, 0.0, 17.362545]], "positions": [[-0.0, 1.943765, 7.0], [0.0, 0.0, 8.681272], [-0.0, 1.943765, 10.362545]]}, "relaxed": {"symbols": ["Se", "W", "Se"], "cell": [[3.304491, 0.0, 0.0], [-1.652245, 2.861773, 0.0], [0.0, 0.0, 17.333978]], "positions": [[-0.0, 1.907849, 7.0], [-0.0, 0.0, 8.666989], [-0.0, 1.907849, 10.333978]]}}, "second": {"name": "MoTeSe", "formula": "MoTeSe", "structure_type": "trigonal prisms, like MoS₂", "edges_against_the_facing_vacuum_eV": {"r2SCAN": {"valence": -5.721, "conduction": -4.343}, "HSE06": {"valence": -5.924, "conduction": -4.208}, "HSE06_with_spin_orbit_shift": {"valence": -5.808, "conduction": -4.215}}, "edges_in_this_cell's_zone": ["K", "K"], "gap_eV": 1.592, "least_direct_gap_eV": 1.592, "vacuum_rise_from_far_to_facing_side_eV": 0.82, "before_relaxing": {"symbols": ["Se", "Mo", "Te"], "cell": [[3.3536, 0.0, 0.0], [-1.6768, 2.904303, 0.0], [0.0, 0.0, 17.613473]], "positions": [[-0.0, 1.936202, 7.0], [0.0, 0.0, 8.674731], [-0.0, 1.936202, 10.613473]]}, "relaxed": {"symbols": ["Se", "Mo", "Te"], "cell": [[3.423682, 0.0, 0.0], [-1.711841, 2.964995, 0.0], [0.0, 0.0, 17.458476]], "positions": [[-0.0, 1.976664, 7.0], [-0.0, 0.0, 8.606471], [-0.0, 1.976664, 10.458476]]}}, "alignment": "type II, with electrons in MoTeSe and holes in WSe₂, 1.09 eV apart", "barriers_from_first_into_second_eV": {"electron": -0.628, "hole": 0.5}, "stack": {"principal_strains": [[-0.0023, -0.0023], [0.0023, 0.0023]], "spacing_A": 3.524, "rigid_binding_meV_per_A2": 17.47, "rise_of_second_sheet_by_the_dipole_eV": 0.06, "before_relaxing": {"symbols": ["Se", "W", "Se", "Se", "W", "Se", "Se", "W", "Se", "Se", "W", "Se", "Se", "W", "Se", "Se", "W", "Se", "Se", "W", "Se", "Se", "W", "Se", "Se", "W", "Se", "Se", "W", "Se", "Se", "W", "Se", "Se", "W", "Se", "Se", "W", "Se", "Se", "Mo", "Te", "Se", "Mo", "Te", "Se", "Mo", "Te", "Se", "Mo", "Te", "Se", "Mo", "Te", "Se", "Mo", "Te", "Se", "Mo", "Te", "Se", "Mo", "Te", "Se", "Mo", "Te", "Se", "Mo", "Te", "Se", "Mo", "Te", "Se", "Mo", "Te"], "cell": [[11.887277, 0.0, 0.0], [5.943638, 10.294685, 0.0], [0.0, 0.0, 24.068454]], "positions": [[10.515668, 8.182954, 7.0], [9.144059, 9.502786, 8.666989], [10.515668, 8.182954, 10.333978], [13.716089, 7.391056, 7.0], [12.34448, 8.710887, 8.666989], [13.716089, 7.391056, 10.333978], [5.029233, 6.599157, 7.0], [15.544901, 7.918988, 8.666989], [5.029233, 6.599157, 10.333978], [8.229654, 5.807258, 7.0], [6.858044, 7.127089, 8.666989], [8.229654, 5.807258, 10.333978], [11.430075, 5.015359, 7.0], [10.058465, 6.33519, 8.666989], [11.430075, 5.015359, 10.333978], [2.743218, 4.22346, 7.0], [13.258886, 5.543292, 8.666989], [2.743218, 4.22346, 10.333978], [5.943639, 3.431562, 7.0], [4.572029, 4.751393, 8.666989], [5.943639, 3.431562, 10.333978], [9.14406, 2.639663, 7.0], [7.77245, 3.959494, 8.666989], [9.14406, 2.639663, 10.333978], [12.344481, 1.847764, 7.0], [10.972871, 3.167595, 8.666989], [12.344481, 1.847764, 10.333978], [3.657624, 1.055865, 7.0], [2.286015, 2.375696, 8.666989], [3.657624, 1.055865, 10.333978], [6.858045, 0.263966, 7.0], [5.486436, 1.583798, 8.666989], [6.858045, 0.263966, 10.333978], [16.002104, 9.766752, 7.0], [8.686856, 0.791899, 8.666989], [16.002104, 9.766752, 10.333978], [7.315248, 8.974853, 7.0], [0.0, 0.0, 8.666989], [7.315248, 8.974853, 10.333978], [14.178489, 7.033122, 13.609978], [15.169096, 8.748904, 15.216449], [14.178489, 7.033122, 17.068454], [11.20667, 5.317342, 13.609978], [12.197277, 7.033123, 15.216449], [11.20667, 5.317342, 17.068454], [11.20667, 1.88578, 13.609978], [12.197277, 3.601562, 15.216449], [11.20667, 1.88578, 17.068454], [8.234851, 7.033122, 13.609978], [9.225457, 8.748904, 15.216449], [8.234851, 7.033122, 17.068454], [8.234851, 3.601561, 13.609978], [9.225458, 5.317342, 15.216449], [8.234851, 3.601561, 17.068454], [8.234851, 0.169999, 13.609978], [9.225458, 1.885781, 15.216449], [8.234851, 0.169999, 17.068454], [5.263032, 5.317342, 13.609978], [6.253638, 7.033123, 15.216449], [5.263032, 5.317342, 17.068454], [5.263032, 1.88578, 13.609978], [6.253638, 3.601562, 15.216449], [5.263032, 1.88578, 17.068454], [11.20667, 8.748903, 13.609978], [6.253639, 0.17, 15.216449], [11.20667, 8.748903, 17.068454], [2.291212, 3.601561, 13.609978], [3.281819, 5.317342, 15.216449], [2.291212, 3.601561, 17.068454], [2.291213, 0.169999, 13.609978], [3.281819, 1.885781, 15.216449], [2.291213, 0.169999, 17.068454], [5.263031, 8.748903, 13.609978], [0.31, 0.17, 15.216449], [5.263031, 8.748903, 17.068454]]}, "relaxed": {"symbols": ["Se", "W", "Se", "Se", "W", "Se", "Se", "W", "Se", "Se", "W", "Se", "Se", "W", "Se", "Se", "W", "Se", "Se", "W", "Se", "Se", "W", "Se", "Se", "W", "Se", "Se", "W", "Se", "Se", "W", "Se", "Se", "W", "Se", "Se", "W", "Se", "Se", "Mo", "Te", "Se", "Mo", "Te", "Se", "Mo", "Te", "Se", "Mo", "Te", "Se", "Mo", "Te", "Se", "Mo", "Te", "Se", "Mo", "Te", "Se", "Mo", "Te", "Se", "Mo", "Te", "Se", "Mo", "Te", "Se", "Mo", "Te", "Se", "Mo", "Te"], "cell": [[11.887277, 0.0, 0.0], [5.943638, 10.294685, 0.0], [0.0, 0.0, 24.319295]], "positions": [[10.51556, 8.182927, 7.000662], [9.143637, 9.502993, 8.670653], [10.512921, 8.181348, 10.33857], [13.715968, 7.390978, 7.000371], [12.343258, 8.711454, 8.669784], [13.71372, 7.393199, 10.335844], [5.029234, 6.599377, 7.000667], [15.544631, 7.919454, 8.669959], [5.02843, 6.600883, 10.341588], [8.229522, 5.807359, 7.000381], [6.8583, 7.126672, 8.671049], [8.229591, 5.803746, 10.341215], [11.429989, 5.01539, 7.000245], [10.057801, 6.334595, 8.669587], [11.431218, 5.012726, 10.334308], [2.743199, 4.223402, 7.0], [13.259147, 5.543493, 8.66854], [2.745875, 4.226333, 10.337541], [5.943637, 3.4316, 7.000531], [4.573282, 4.752164, 8.670357], [5.944508, 3.431937, 10.343865], [9.144156, 2.639525, 7.000668], [7.772619, 3.958518, 8.670854], [9.145118, 2.637802, 10.342177], [12.344622, 1.847826, 7.00035], [10.973102, 3.16658, 8.669184], [12.34749, 1.84837, 10.340368], [3.657455, 1.055765, 7.000783], [2.287059, 2.376257, 8.67], [3.65861, 1.056635, 10.342971], [6.858044, 0.263954, 7.000461], [5.486103, 1.584435, 8.671089], [6.855467, 0.264719, 10.342679], [16.001883, 9.766693, 7.000568], [8.685939, 0.791587, 8.670674], [16.000378, 9.767849, 10.342557], [7.315283, 8.97464, 7.000655], [6.1e-05, -0.000278, 8.671634], [7.315324, 8.974078, 10.343228], [14.181438, 7.030813, 13.869608], [15.169989, 8.749341, 15.469446], [14.17834, 7.033261, 17.319118], [11.204414, 5.319587, 13.870949], [12.197782, 7.033601, 15.470744], [11.206887, 5.3173, 17.319295], [11.203065, 1.88607, 13.864509], [12.196699, 3.601221, 15.470255], [11.206773, 1.885995, 17.318857], [8.235397, 7.035312, 13.863938], [9.225696, 8.749277, 15.4691], [8.234851, 7.033216, 17.318817], [8.232645, 3.60282, 13.863039], [9.224286, 5.317951, 15.47023], [8.234964, 3.601654, 17.318957], [8.235817, 0.171012, 13.862706], [9.225086, 1.886432, 15.469953], [8.234985, 0.169882, 17.318966], [5.263272, 5.314186, 13.863201], [6.253346, 7.032989, 15.468877], [5.263051, 5.317409, 17.318961], [5.264123, 1.885221, 13.861402], [6.253274, 3.601231, 15.470198], [5.26294, 1.88591, 17.318893], [11.210548, 8.751767, 13.866794], [6.254571, 0.170497, 15.470288], [11.206641, 8.748775, 17.319034], [2.289897, 3.598251, 13.867981], [3.282041, 5.316255, 15.470373], [2.29116, 3.601732, 17.319092], [2.290902, 0.170745, 13.862376], [3.282127, 1.884701, 15.469838], [2.29133, 0.169923, 17.318807], [5.264085, 8.747519, 13.862666], [0.309933, 0.169877, 15.468478], [5.262991, 8.74898, 17.318706]]}}, "run_times": ["r²SCAN+rVV10 relaxation of a free sheet in VASP, on 10×10 k-points (3 atoms): 314 s on 16 vCPUs (Intel Xeon).", "r²SCAN and HSE06 bands of a free sheet in VASP, on 18×18 k-points, 2 runs (3 atoms): 209 to 312 s each on 16 vCPUs (Intel Xeon).", "r²SCAN bands of a free sheet with spin–orbit coupling in VASP, on 36×36 k-points, 2 runs (3 atoms): 416 to 575 s each on 16 vCPUs (AMD EPYC, Intel Xeon).", "r²SCAN+rVV10 relaxation of a free sheet in VASP, on 9×9 k-points (3 atoms): 276 s on 16 vCPUs (Intel Xeon).", "r²SCAN+rVV10 search for the stack's spacing in VASP, on 2×2 k-points (75 atoms): 1,518 s on 60 vCPUs (Intel Xeon).", "r²SCAN+rVV10 relaxation of the stack in VASP, on 2×2 k-points (75 atoms): 2,909 s on 60 vCPUs (Intel Xeon).", "r²SCAN+rVV10 energy and dipole of the stack in VASP, on 2×2 k-points (75 atoms): 1,235 s on 60 vCPUs (AMD EPYC).", "r²SCAN+rVV10 energy and dipole of the stack's lower sheet in VASP, on 2×2 k-points (39 atoms): 406 s on 60 vCPUs (Intel Xeon).", "r²SCAN+rVV10 energy and dipole of the stack's upper sheet in VASP, on 2×2 k-points (36 atoms): 780 s on 60 vCPUs (Intel Xeon)."]}